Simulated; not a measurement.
{"formula": "MgPtCuZn", "space_group": "F-43m", "property": "optical response and colour of a metal", "method": {"name": "r²SCAN", "program": "dft", "known_error": "In our tests on 21 metals, its reflectance near 633 nm missed the measured one by 4 percentage points in the median, but by 19 to 28 in copper, TiN and AuAl₂, and in an earlier test by 38 in VN."}, "notes": ["The spectrum is that of independent particles, without local fields or spin–orbit coupling. The free electrons' damping isn't calculated, but taken as 0.1 eV. The transitions between bands are smeared by 0.1 eV, and their lifetimes, which would smooth peaks and dips, are left out.", "A reflectance is a flat surface's at normal incidence, and the colour is that of its mirror reflection in daylight. They and ε are means over polarisations. The film is free-standing and has that mean ε, and the sunlight is AM1.5G. The sphere is far smaller than the wavelength, and a value for a range is a mean over photon energy. The dip is the lowest clear local minimum from 390 to 750 nm, and its place is only rough.", "r²SCAN puts the filled d bands of Cu too high, so any transitions from them begin too low, in a true metal by some tenths of an eV.", "The lowest plasmon is taken as the first energy at which ε₁ rises through zero with an ε₂ under 2, or under 5 if that zero is sharp. The strongest peak of energy loss can lie far higher. Over 8 eV ε₁ often grazes zero, so the plasmon can be many eV wide, and another zero could have counted. Its energy hasn't been tested against measurement."], "values": {"unscreened_plasma_energy_of_free_electrons_eV": 8.16, "lowest_plasmon_eV": 13.29, "interband_onset_eV": null, "reflectance_percent": {"450 nm": 42, "550 nm": 71, "633 nm": 87, "650 nm": 88}, "permittivity_at_633_nm": {"ε1": -14, "ε2": 4.0}, "dip_in_reflectance": {"wavelength_nm": 420, "reflectance_percent": 39}, "interband_ε2": {"0.5 eV": 35, "0.75 eV": 65, "1 eV": 22, "1.25 eV": 11, "1.5 eV": 5.5, "2 eV": 3.2, "3 eV": 8.0, "5 eV": 4.5}, "plasmonic_quality_−ε1/ε2_at_633_nm": 3.4, "colour_CIELAB": {"L*": 87, "a*": 4, "b*": 27, "C*": 27}, "sunlight_absorbed_by_an_opaque_piece_percent": 20, "daylight_through_a_10_nm_film_percent": 52, "absorption_of_a_small_sphere_in_water_um2_per_um3": {"400 to 700 nm": 30, "700 to 1350 nm": 1.2}, "mean_interband_ε2_from_800_to_2500_nm": 29}, "structure": {"cell": {"a": 6.11}, "sites": [["Mg", "4a", 0, 0, 0], ["Pt", "4c", 0.25, 0.25, 0.25], ["Cu", "4d", 0.75, 0.75, 0.75], ["Zn", "4b", 0.5, 0.5, 0.5]], "relaxed_in": "r²SCAN", "starting_structure": "a calculated one from the Open Quantum Materials Database"}, "ground_state": {"method": "r²SCAN", "program": "dft", "energy_above_hull_meV_per_atom": 61, "magnetic_order": "none"}, "notes_on_the_results": {"notes": ["The mean ε₁ first rises through zero at 3.03 eV, but with an ε₂ of 8.5 that is too damped to count as a plasmon. The lowest zero that is sharp, or has little loss, is the plasmon at 13.29 eV.", "Up to 8 eV, the mean ε₂ of the transitions between bands has local peaks of 68 at 0.7 eV and 12 at 3.3 eV. It is already over 1 at 0.3 eV, the lowest energy that is looked at, so no onset is given. A clear window, in which it stays under 1 just above the plasmon, is looked for only where the plasmon lies under 5 eV.", "Between 0.5 and 5 eV, a small sphere of it in water absorbs with its most prominent peak at 2.50 eV, where its cross-section for each volume is 48 μm² per μm³ and ε is −4.0 + 5.5i. By 5 eV that cross-section has risen further, to 96. The sphere's plasmon needs ε₁ near −3.5 and a small ε₂."]}, "run_times": {"this_property": ["r²SCAN single point with independent-particle optics (4 atoms, 1,024 k-points, 55 bands, k·p interpolation between the k-points): 29 s on 4 vCPUs (Intel Xeon)."]}}